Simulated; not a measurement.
{"formula": "Na2MgRh2O6", "space_group": "C2/m", "property": "plasma frequency and Fermi velocity", "method": {"name": "r²SCAN", "program": "The DFT code and BoltzTraP2 26.3.1", "known_error": "In our tests on 28 metals, its plasma frequencies missed the measured ones by 13% in the median and were mostly too high, most of all in the magnets Fe and FeSn, at 1.7 and 2.6 times the measured."}, "notes": ["BoltzTraP2 interpolated the bands from 14896 irreducible k-points. The sums over the Fermi surface are at 300 K, without spin–orbit coupling. The plasma frequency is Drude's, unscreened. All electrons are taken to have one mean free path λ, which isn't calculated. Correlations that make electrons heavier are left out.", "These are the figures of the magnetic order that is given, and can change much with that order.", "The remaining notes are on the crystal's structure and ground state.", "Without a U, r²SCAN can turn an insulating oxide or halide with moments into a metal.", "r²SCAN can give a metal moments that are too large, or that the real one lacks, and can choose the wrong order."], "caution": "Some of these results are doubtful; see the notes after them.", "structure": {"cell": {"a": 5.241, "b": 8.89, "c": 5.668, "beta": 106.89}, "sites": [["Na", "4g", 0, 0.1694, 0], ["Mg", "2c", 0, 0, 0.5], ["Rh", "4h", 0, 0.3403, 0.5], ["O", "4i", 0.2672, 0, 0.2936], ["O", "8j", 0.2276, 0.1749, 0.6903]], "relaxed_in": "r²SCAN", "starting_structure": "a calculated one from the Alexandria database"}, "values": {"plasma_frequency_eV": 0.47, "rms_fermi_velocity_1e5_m_per_s": 1.0, "resistivity_times_mean_free_path_1e-16_ohm_m2": 252, "lowest_plasma_frequency_eV": 0.02, "highest_plasma_frequency_eV": 0.67, "resistivity_times_mean_free_path_along_best_axis_1e-16_ohm_m2": 131, "resistivity_times_mean_free_path_along_worst_axis_1e-16_ohm_m2": null}, "ground_state": {"method": "r²SCAN", "program": "dft", "energy_above_hull_meV_per_atom": 16, "magnetic_order": "antiferromagnetic", "kind_of_order_is_decided_in_this_method": false}, "notes_on_the_results": {"notes": ["The plasma frequency is 0.67 eV along b, 0.44 along a and 0.02 normal to the ab plane, with a root mean square of 0.47. On their own k-mesh, these sums have 0.095 states per eV and atom at the Fermi level.", "The resistivity times λ is 131 × 10⁻¹⁶ Ω m² along b, 236 along a and 90000 normal to the ab plane, with a harmonic mean of 252. A product of over 999 isn't given as a value, since it is only rough, and the k-mesh's noise can make it far too low.", "A plasma frequency under 0.2 eV may be mostly the k-mesh's noise.", "In this method it has few carriers, whose number rests on a slight overlap of the bands, so these figures are only rough.", "The remaining notes are on the crystal's structure and ground state.", "The magnetic order is undecided, since the lowest states are too close to rank with confidence.", "The ground state leaves out spin–orbit coupling, which is strong on Rh, and can change or remove the moments, and with them the order and any gap."]}, "run_times": {"this_property": ["r²SCAN single point with band energies, 46 runs (22 atoms, 400 k-points, spin-polarised): from 53 s (bands at 267 k-points) to 2.9 min (bands at 596 k-points) on 16 vCPUs (Intel Xeon), summing to 83 min.", "BoltzTraP2, band interpolation and Boltzmann transport, 4 runs (22 atoms, 14 bands): from 4 s (88 irreducible k-points) to 24 s (1,794 irreducible k-points) on 4 vCPUs (AMD EPYC), summing to 40 s.", "BoltzTraP2, band interpolation and Boltzmann transport, 2 runs (22 atoms, 14 bands): 70 s (5,286 irreducible k-points) and 12 min (14,896 irreducible k-points) on 32 vCPUs (Intel Xeon).", "Together these used 29 vCPU-hours."]}}